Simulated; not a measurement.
{"formula": "GaAlO3", "space_group": "C2/m", "property": "infrared spectrum", "method": {"name": "r²SCAN, from the harmonic vibrations at Γ and the Born charges", "program": "dft", "known_error": "In our tests of r²SCAN on 200 measured infrared and Raman lines of 41 crystals, half of the frequencies were within 1.6% and nine in ten within 7%, soft ones worst, but no intensity was compared with a measurement."}, "notes": ["By symmetry, the optical modes are 10Ag + 5Bg, seen in Raman spectra alone; and 4Au + 8Bu, seen in infrared spectra alone.", "The lines are at their harmonic, transverse frequencies. Stability away from Γ wasn't calculated. Intensities are areas, averaged over directions and for a mole of the formula as it's written. A relative one has the largest as 100, and is null where symmetry forbids the line. Brackets give the direction of the field that is absorbed. Only the main shares of the kinetic energy are given. A line with no motion named may still stretch bonds.", "The remaining notes are on the crystal's structure and ground state.", "The gap in r²SCAN is typically 20 to 30% too narrow, by our tests."], "caution": "Some of these results are doubtful; see the notes after them.", "structure": {"cell": {"a": 12.003, "b": 2.954, "c": 5.724, "beta": 104.26}, "sites": [["Ga", "4i", 0.0915, 0, 0.2969], ["Al", "4i", 0.3399, 0, 0.1816], ["O", "4i", 0.1651, 0, 0.6174], ["O", "4i", 0.1751, 0, 0.0611], ["O", "4i", 0.4988, 0, 0.2409]], "relaxed_in": "r²SCAN", "starting_structure": "an ordered model of a disordered alloy, made by putting other elements into a structure from the Materials Project or the Crystallography Open Database and relaxing it with the learned potential PET-OMat"}, "values": {"infrared_active_lines": 12, "strongest_line_cm-1": 601, "its_intensity_km_per_mol": 826, "total_intensity_km_per_mol": 3559, "highest_polar_longitudinal_frequency_cm-1": 851, "lines": [{"frequency_cm-1": 121, "symmetry": "Bg", "relative_intensity": null, "raman_active": true, "kinetic_energy": "Ga 86%"}, {"frequency_cm-1": 156, "symmetry": "Ag", "relative_intensity": null, "raman_active": true, "kinetic_energy": "Ga 66%, Al 19%"}, {"frequency_cm-1": 198, "symmetry": "Ag", "relative_intensity": null, "raman_active": true, "kinetic_energy": "Ga 80%"}, {"frequency_cm-1": 204, "symmetry": "Au (∥ b)", "relative_intensity": 0, "raman_active": false, "kinetic_energy": "Ga 38%, Al 38%, O 24%"}, {"frequency_cm-1": 229, "symmetry": "Bu (⊥ b)", "relative_intensity": 30, "raman_active": false, "kinetic_energy": "O 83%, Ga 16%"}, {"frequency_cm-1": 232, "symmetry": "Bg", "relative_intensity": null, "raman_active": true, "kinetic_energy": "Al 67%, O 32%"}, {"frequency_cm-1": 241, "symmetry": "Ag", "relative_intensity": null, "raman_active": true, "kinetic_energy": "O 78%, Al 18%"}, {"frequency_cm-1": 310, "symmetry": "Bu (⊥ b)", "relative_intensity": 20, "raman_active": false, "kinetic_energy": "O 67%, Ga 28%"}, {"frequency_cm-1": 339, "symmetry": "Au (∥ b)", "relative_intensity": 31, "raman_active": false, "kinetic_energy": "O 88%", "motion": "stretches Al–O"}, {"frequency_cm-1": 366, "symmetry": "Bu (⊥ b)", "relative_intensity": 2, "raman_active": false, "kinetic_energy": "Al 39%, O 35%, Ga 25%"}, {"frequency_cm-1": 397, "symmetry": "Bg", "relative_intensity": null, "raman_active": true, "kinetic_energy": "O 95%"}, {"frequency_cm-1": 410, "symmetry": "Ag", "relative_intensity": null, "raman_active": true, "kinetic_energy": "O 83%, Al 16%"}, {"frequency_cm-1": 431, "symmetry": "Ag", "relative_intensity": null, "raman_active": true, "kinetic_energy": "O 53%, Al 35%", "motion": "stretches Al–O"}, {"frequency_cm-1": 493, "symmetry": "Bu (⊥ b)", "relative_intensity": 17, "raman_active": false, "kinetic_energy": "Al 48%, O 36%, Ga 16%", "motion": "stretches Al–O"}, {"frequency_cm-1": 498, "symmetry": "Au (∥ b)", "relative_intensity": 84, "raman_active": false, "kinetic_energy": "O 66%, Al 33%", "motion": "stretches Al–O"}, {"frequency_cm-1": 519, "symmetry": "Bu (⊥ b)", "relative_intensity": 86, "raman_active": false, "kinetic_energy": "O 48%, Al 44%", "motion": "stretches Al–O"}, {"frequency_cm-1": 520, "symmetry": "Bg", "relative_intensity": null, "raman_active": true, "kinetic_energy": "O 73%, Al 27%", "motion": "stretches Al–O"}, {"frequency_cm-1": 531, "symmetry": "Ag", "relative_intensity": null, "raman_active": true, "kinetic_energy": "Al 66%, O 21%"}, {"frequency_cm-1": 547, "symmetry": "Ag", "relative_intensity": null, "raman_active": true, "kinetic_energy": "O 65%, Al 29%"}, {"frequency_cm-1": 601, "symmetry": "Bu (⊥ b)", "relative_intensity": 100, "raman_active": false, "kinetic_energy": "O 72%, Al 25%", "motion": "stretches Al–O and Ga–O"}, {"frequency_cm-1": 656, "symmetry": "Bg", "relative_intensity": null, "raman_active": true, "kinetic_energy": "O 86%", "motion": "stretches Ga–O"}, {"frequency_cm-1": 667, "symmetry": "Au (∥ b)", "relative_intensity": 30, "raman_active": false, "kinetic_energy": "O 88%", "motion": "stretches Ga–O"}, {"frequency_cm-1": 668, "symmetry": "Ag", "relative_intensity": null, "raman_active": true, "kinetic_energy": "O 89%", "motion": "stretches Ga–O and Al–O"}, {"frequency_cm-1": 695, "symmetry": "Ag", "relative_intensity": null, "raman_active": true, "kinetic_energy": "O 92%", "motion": "stretches Ga–O and Al–O"}, {"frequency_cm-1": 734, "symmetry": "Bu (⊥ b)", "relative_intensity": 22, "raman_active": false, "kinetic_energy": "O 95%", "motion": "stretches Al–O and Ga–O"}, {"frequency_cm-1": 769, "symmetry": "Bu (⊥ b)", "relative_intensity": 8, "raman_active": false, "kinetic_energy": "O 97%", "motion": "stretches Ga–O"}, {"frequency_cm-1": 801, "symmetry": "Ag", "relative_intensity": null, "raman_active": true, "kinetic_energy": "O 93%", "motion": "stretches Ga–O"}]}, "ground_state": {"method": "r²SCAN", "program": "dft", "energy_above_hull_meV_per_atom": 2, "magnetic_order": "none"}, "notes_on_the_results": {"notes": ["The second strongest line, at 519 cm⁻¹, is 86% as strong as the strongest, so a small error could make them change places.", "The Born charges, as means over directions and each element's atoms, are 2.82 for Ga, 3.09 for Al and −1.97 for O."]}, "run_times": {"this_property": ["r²SCAN DFPT Γ-point phonons, permittivity and Born charges with their ground state (10 atoms, 96 k-points, 96-point k-mesh for the density and further k-points of its own for the field's response): 14 s on 16 vCPUs (AMD EPYC)."]}}